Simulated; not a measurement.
{"film": "TiSi2", "face": "C54-TiSi₂(131)", "precursor": "Ti(N(CH3)2)4", "co_reactants": ["SiH4", "H2"], "about": "A calculated cycle of thermal atomic layer deposition (ALD), in growth on one face of the film itself, so it says nothing of nucleation on another material. Its values are calculated, and use a measurement only where they say so. The precursor and the process may never have been tried, and volatility wasn't calculated. * marks an adsorbed species, (g) a gas and (s) a solid. Formulas show which atoms are joined, and no multiple bonds.", "caveat": "In rev-vdW-DF2's tests of this slab with Cl, CO and an adatom, a finer k-mesh than the energies' moved an energy of adsorption by up to 0.01 eV (0.8%), a wider cell (where the site was the same) by 0.008 eV (0.5%), and more held layers by 0.01 eV (0.7%), where the percentages are of those energies' mean size. By rev-vdW-DF2's static energies this ending would take up more Si even at the film's Si-poor limit, so a lone fragment here binds to a face that would probably be partly covered. The film is taken to be this form of the crystal, though it may grow in another, or be amorphous.", "series": ["Thermal ALD on C54-TiSi₂(131) with SiH4 and then H2, in which the metal's precursor changes", "Thermal ALD on C54-TiSi₂(131) from Ti(N(CH3)2)4, in which the co-reactant changes", "Thermal ALD from Ti(N(CH3)2)4 and SiH4 and then H2, in which the film or its face changes"], "conditions": "Ti(N(CH3)2)4 at 10 Pa for 2 s, then SiH4 at 100 Pa for 10 s, then H2 at 100 Pa for 10 s, each followed by 5 s in vacuum.", "method": {"slab": "The slab was cut from the crystal at rev-vdW-DF2's lattice (a = 4.805, b = 8.267, c = 8.541 Å), and is 7.5 Å thick, with its lowest 50% of atoms held and Si and Ti outermost. In rev-vdW-DF2 its surface energy is 10% above that of the lowest face that was tried, (111), at chemical potentials midway between those of the film's equilibria with its two neighbouring solids.", "dft": "Plane-wave PAW DFT in our DFT code. Each adsorbed fragment and each step was calculated alone on a slab about 11 to 14 Å wide. Learned potentials proposed poses and paths, and rev-vdW-DF2 gave the structures and the adsorbates' harmonic vibrations. r²SCAN+rVV10, optB88-vdW and RPBE are single points on those. optB88-vdW is close kin to rev-vdW-DF2, so their agreement shows little. RPBE has no dispersion, and can leave a molecule unbound on those structures, which acts as a false barrier to its landing, so its kinetics means little for bulky precursors.", "network": "The steps were listed by rule: the loss of each ligand, the scissions of small fragments, chosen transfers of H and of ligands, and the ways to volatile products. A step outside that list may be faster. A metal complex or silane that any of our cycles doses is taken only in the pose in which it lands, even where a step makes it on the face. Some have a form that is lower by 0.2 to about 2 eV, so such a step can be far too slow. A larger ligand breaks down only by the one or two routes that a rough search with the learned potential PET-MAD found easiest, and takes H in one order. That choice matters: for one Ru precursor, adding other cycles' carbon fragments cut the growth 7 to 600 times, and the precursor's own deposition thousands of times.", "rates": "Harmonic transition-state theory, on the adsorbates' own modes less a saddle's lowest, with those under 50 cm⁻¹ raised to that, and ideal gases with their full entropy. There's no tunnelling, and equivalent paths count once. Diffusion and a molecule's landing in its adsorbed state are assumed to have no barrier. An atom joins or leaves a solid, with no barrier, as a bare adatom. On a flat face a lone one usually lies well above the solid, so the last ligand may leave more easily at a real step or island. A metal atom can also do so with one of the face's O, as at a kink, and in a further run with one halogen. Either can give etching, which may or may not be real. Where DFT's layers of a compound film's own elements, or of Al or Zn, gather into islands, atoms also pass straight between those and the solids, which can speed etching as well as growth, though a step's values are a lone adatom's. Other atoms first have to leave theirs.", "simulation": "Our own mean-field rate equations, with 15 sites a nm² and nothing fitted to measurements, ran from the clean face for up to 100 cycles. Residues can go on building up for thousands, so even a growth that isn't marked as still changing may later fall, or stop. By-products never return, one with a metal, Si or B but no C or H leaves no faster than its vapour pressure in that functional allows (where it isn't also a reactant, and the calculated solids and 100 Pa of O2 can make it up; RPBE's is often many powers of ten above the others', and can give false etching), and the face keeps its structure. In a cycle, residues stay on top and block the face, and a solid that their chemical potentials favour is only noted. The precursor was also run by itself, on the steps that all its cycles on this face share, and once more with its metal's carbides, nitrides, oxides and phosphides free to grow and one atomic layer of the film within reach. Any carbon of its own can also become graphite, with no barrier, in a third such run, and in no other. In those three its own O, and its N except on a nitride, are crowded as its other fragments are. No other solid has a surface of its own, so the model can miss the growth of an oxide that ends a real window. The cycles ended sooner only where they repeated exactly, or were very slow to integrate. Any others are marked as still changing if their deposit varied by over 5% plus 0.005 atoms a nm² in the last 30, unless they swing. A swing's mean can depend on the time steps. The metal and each calculated compound of the film's two elements can grow, with no barrier to nucleation or to mixing, though a bare metal atom reaches a compound only through its pure solid, and one atomic layer of the earlier film can react in each cycle, or in the whole of a reactant's run by itself. Many windows rest on that depth. Si or B that nothing takes up stays adsorbed, so its dose limits itself by assumption. Bare foreign adatoms that are under 1e-20 a site name no solid, unless the face also holds islands of them, or bare carbon chains.", "crowding": "A fragment's binding weakens as in DFT's layers of it, or of one with the same two or more atoms other than H, and steeply beyond the densest, which a small cell can make too sharp for a large ligand. Any other, and NH3, is raised by the layer's spreading pressure times its van der Waals footprint, and if it's volatile by at most its binding. Any attraction in DFT's layers is left out, unless single atoms gather into islands. A gas with a calculated vapour pressure counts as volatile above 1e-4 Pa, a sharp switch that can itself start or stop the growth. Only this cycle's own layers lend their curves, so another cycle on this face may crowd the same fragment differently. A molecule that may lie on top of the layer takes almost no room, so one that evaporates slowly can pile up past a layer. A metal complex's saddle is raised as its reactants are, and any other by the mean of its two sides. There are no hydrogen bonds between unlike species, so NH3 and H2O are hindered too much. In 5678 of our rev-vdW-DF2 calculations of a fragment or a saddle in a layer of another, made after this rule was chosen, the mean rise was 0.52 eV, and 0.80 eV by this rule, whose mean error was 0.50 eV (77% of the rises' mean size). 40% of those layers were of O, CO, Cl or F, and 75% on pure metals. A full layer can jam, since a step's products need their whole size in it, which can give a false lack of growth. Growth can be very sensitive to those sizes: making one residue 7% smaller cut one cycle's a hundredfold, and giving fragments that differ only in H their own sizes, in place of one, moved some onsets by over 200 K, in several functionals alike. The model also assumes that H crowds only H, that bare metal atoms crowd only each other, that a co-reactant's own O, N, halogen, Si, B, Al or Zn species crowd only each other (but for O beside a halide or oxide precursor), and that all the rest crowd each other. In DFT's layers those groups do crowd each other. The assumption stands in for a real layer's defects and for reactions on top of it, so the groups' amounts can add up to more than a real face holds. One further run has a single group. Where a layer was calculated in two cells, and its lone fragment binds more strongly in the wider one than in the narrower, that gain is left out, as is any smaller repulsion."}, "checks_against_measurements": ["This model missed our pass mark against published processes (70% of each outcome right, and temperatures within 50 K, better than guessing their median and 75% in order). So did an earlier version, whose cases guided its changes. It ran at its own doses, on flat faces, and is fitted to no case, but wasn't built blind to any. Growth counted, self-limited or not, at any temperature that the paper tried, unless one foreign solid stayed favoured. The figures are rev-vdW-DF2's. Its new cases are too few for a pass. Of 6 processes that grew the metal, it grew it in 3, but all of those are just old cases with one more dose. In 6 that grew an oxide or a nitride, it grew no metal, but nothing else either. For 7 precursors, its temperatures of decomposition were a mean 219 K from the published ones (42% of the absolute temperature; +162 K with its sign), or 120 K (23%; +40 K) if their carbon can become graphite, against 85 K for guessing their median. Many of the published ones are only upper bounds, and one is disputed. On the old cases, which are no test of the changes, it grew the metal in 19 of the 24 that did (RPBE in 4, and rev-vdW-DF2 in 2 if every adsorbate crowds every other), and wrongly in 3 of the 11 that didn't. It was off by 78 K (16%; +58 K) in 18 lowest reported temperatures of growth, against 47 K for guessing, and by 267 K (50%; +255 K) in 8 of decomposition, or 126 K (24%; +37 K) with graphite, against 86 K. Temperatures outside 50 to 650 °C count as those ends, and without graphite 9 of the 15 precursors didn't decompose below 650 °C. Most of the processes that grew the metal burn the ligands of Ru, Rh or Ir, and none confirms the model's growth from a chloride, or of a silicide or an aluminide.", "The model also missed our pass mark on published processes for Co, Cu, Ni, Pt, W and four nitrides, with no silicide or aluminide among them. They were listed beforehand, but the model was then changed after runs on closely related cycles, and a few weren't calculated. In rev-vdW-DF2 it grew the metal in 13 of 15 that did (7 if every adsorbate crowds every other, and 4 in RPBE), though two of those were only a Cu precursor's own decomposition. The count stayed at 13 until more of nitrogen's steps were added, which made it 14, but that came after these results had been seen, so the gain is no test. It grew the metal in just 2 of 12 more that had been set aside as poorer tests. It grew a conducting nitride in 2 of 10 that did, and only from 450 °C. Of 28 that gave an oxide, another nitride or nothing, it wrongly grew the conductor in 11 (4 with that crowding), and nothing in 14. With O₂ or O₃ as the only co-reactant, all 12 processes of Co, Cu, Ni and W really gave oxides, but it gave the metal in 7. It was off by a mean 122 K (23% of the absolute temperature; +89 K with its sign) in 11 lowest reported temperatures of growth, most of all on the nitrides, against 79 K for guessing their median. In 11 temperatures of decomposition, many only bounds and none on Cu or Ni, it was off by 264 K (51%; +264 K), or 135 K (26%; +84 K) with graphite, against 66 K. Those figures count as 650 °C the 2 that didn't grow below that, and the 7 that didn't decompose (1 with graphite).", "Against the tabulated enthalpies of 26 whole reactions of 12 precursors (halides, carbonyls and RuO₄), for each molecule of precursor, the mean absolute error was 1.57 eV (47% of the mean size) in rev-vdW-DF2, 1.59 (47%) in r²SCAN+rVV10, 1.94 (57%) in optB88-vdW and 1.76 (52%) in RPBE. Every one was too far uphill in every method, so the methods' spread doesn't show this error. VASP repeated three of them in all but RPBE, and was a further 0.05 to 0.36 eV uphill (2% to 13% of the error). In rev-vdW-DF2, 93 differences between them of over 0.3 eV (5.1 on average) were 15% off, and 95% had the right sign. So rev-vdW-DF2 missed our pass mark (0.5 eV and 15%). For 3 that burn two precursors' ligands, the mean absolute error was 5.53 eV (8.9% of the mean size) in rev-vdW-DF2, 4.46 (7.1%) in r²SCAN+rVV10, 5.67 (9.1%) in optB88-vdW and 4.88 (7.8%) in RPBE. So rev-vdW-DF2 missed our pass mark (the same).", "Against 15 barriers of small molecules on Ru, Rh, Ir and NiAl, derived from measurements (three are those of functionals that match molecular beams, one of them RPBE), the mean absolute error was 0.41 eV (46% of the mean size) in rev-vdW-DF2, 0.50 (55%) in r²SCAN+rVV10, 0.35 (39%) in optB88-vdW and 0.16 (18%) in RPBE. On average rev-vdW-DF2 put the 7 from the gas 0.56 eV (77%) too low, the 5 splittings on the surface 0.29 eV (31%) too low and the 3 recombinations 0.28 eV (22%) too high. In rev-vdW-DF2, 29 differences between them of over 0.2 eV (0.87 on average) were 58% off, and 86% had the right sign. So rev-vdW-DF2 missed our pass mark (0.2 eV and 25%, with differences under 50% off and 85% right in sign). RPBE met it. Trends between faces are barely tested. No measured case had a halogen, a precursor or a large ligand, or was on Mo or a silicide.", "Against 9 binding energies of H, O and small molecules on Ru, Rh and Ir, derived from measurements, the mean absolute error was 0.33 eV (29% of the mean size) in rev-vdW-DF2, 0.49 (43%) in r²SCAN+rVV10, 0.33 (29%) in optB88-vdW and 0.29 (25%) in RPBE. In rev-vdW-DF2, all of them were too strong. RPBE's error is mostly that of NH₃ and two alkanes, which it binds too weakly or not at all. In rev-vdW-DF2, 7 differences between them of over 0.2 eV (0.61 on average) were 25% off, and 100% had the right sign. So rev-vdW-DF2 missed our pass mark (0.2 eV and 25%, with differences under 50% off and 85% right in sign). Trends between faces are barely tested. No measured case had a halogen, a precursor or a large ligand, or was on Mo or a compound."], "this_network": {"fragments": 57, "steps": {"with a saddle": 88, "with no saddle on their lowest proposed path": 2, "with an estimated top": 1}, "layers": 16}, "how_steps_are_given": "Each functional's list is the reaction energy and the barrier (electronic, in eV), and log10 of the rate constant per second at 200, 300 and 400 °C. All are for the bare face, and count from reactants that lie apart, so crowding changes them. A rate is the constant times each reactant's coverage, and a landing's is for one site at its dose's pressure. The bonds and the prefactor are rev-vdW-DF2's, and the prefactor goes with the electronic barrier at 300 °C. The lists of fastest steps rank only scissions, chosen transfers and desorption, and not additions or most other reverse steps, which may be faster.", "cycle": {"simulation": "rev-vdW-DF2's at 375 °C", "outcome": "self-limited growth, with solid Si3N4 favoured", "its last cycle's balance for each Ti atom, to two figures, without traces but with side reactions, which an endless supply of gas can make huge": "Ti(N(CH3)2)4(g) + 2 SiH4(g) → TiSi2(s) + 0.41 HN(CH3)2(g) + 0.082 CH3NCH2(g) + 0.22 C2H4(g) + 3.4 HCN(g) + 5.7 H2(g) + 3.2 CH4(g) + 0.11 NH3(g)", "route": "One closed route along that cycle's net flows, for one unit of TiSi2. Others run beside it, so its net reaction needn't be the balance. On balance this route takes up no H2.", "net": {"reaction": "Ti(N(CH3)2)4(g) + 2 SiH4(g) → TiSi2(s) + 4 HCN(g) + 6 H2(g) + 4 CH4(g)", "electronic energy, and free energy at 200, 300 and 400 °C with each gas at 1 bar, in eV": {"rev-vdW-DF2": [4.96, -3.09, -4.53, -5.98], "r²SCAN+rVV10": [5.63, -2.42, -3.86, -5.31], "optB88-vdW": [5.24, -2.81, -4.25, -5.7], "RPBE": [3.51, -4.54, -5.98, -7.43]}, "agreement": "The functionals agree on the sign at 300 °C, where they differ by up to 2.12 eV, or 46% of its mean size.", "by_other_methods": {"about": "Enthalpy at 298 K, partly from measurement. The gases and the solid's free atoms are in each method, in Gaussians, with rev-vdW-DF2's vibrations. The atoms condense by their elements' measured enthalpies of sublimation (CRC Handbook, 2000), and a compound forms from its elements in rev-vdW-DF2. It has no spin–orbit coupling, whose lowering of a heavy atom would put deposition further downhill. No rate or simulation uses it. Against the tabulated enthalpies of 12 reductions of gaseous halides and oxides by H₂, the mean absolute error was 0.46 eV (20% of the mean size) in ωB97M-V, 0.55 (23%) in ωB97M(2) and 0.35 (15%) in CCSD(T). So ωB97M-V missed our pass mark (0.5 eV and 15%). On the 26 reactions by which the slabs' methods were checked, the mean absolute error was 0.72 eV (21% of the mean size) in ωB97M-V, 0.85 (25%) in ωB97M(2) and 0.32 (9.4%) in CCSD(T). On the 3 that burn ligands, the mean absolute error was 1.68 eV (2.7% of the mean size) in ωB97M-V, 1.68 (2.7%) in ωB97M(2) and 0.32 (2.1%) in CCSD(T) (on the 1 that gave a value). No scored case had Rh or Ir.", "enthalpy_at_25_°C_eV": {"CCSD(T)": 2.7, "ωB97M-V": 2.72, "ωB97M(2)": 2.73}}}, "doses": [{"dose": "Ti(N(CH3)2)4", "sum": "Ti(N(CH3)2)4(g) + 2 Si* → TiSi2(s) + 4 HCN(g) + 10 H2(g) + 2 C2*", "steps": [{"step": "Ti(N(CH3)2)4(g) → Ti(N(CH3)2)4*", "rev-vdW-DF2": [-2.84, 0.0, 3.7, 3.7, 3.7], "r²SCAN+rVV10": [-3.1, 0.0, 3.7, 3.7, 3.7], "optB88-vdW": [-2.9, 0.0, 3.7, 3.7, 3.7], "RPBE": [0.13, 0.13, -10.2, -9.7, -9.3]}, {"step": "Ti(N(CH3)2)4* → Ti(N(CH3)2)3* + N(CH3)2*", "note": "Its lowest proposed path had no saddle. Any further barrier is the height of a pose on that path over the lowest one.", "rev-vdW-DF2": [-1.56, 0.12, 12.7, 12.9, 13.1], "r²SCAN+rVV10": [-1.53, 0.2, 11.9, 12.3, 12.6], "optB88-vdW": [-1.58, 0.03, 13.0, 13.1, 13.1], "RPBE": [-2.05, 0.0, 13.0, 13.1, 13.1], "log10_prefactor": 14.0}, {"step": "Ti(N(CH3)2)3* → Ti(N(CH3)2)2* + N(CH3)2*", "rev-vdW-DF2": [-0.16, 1.09, 0.9, 3.0, 4.4], "r²SCAN+rVV10": [-0.09, 1.2, -0.2, 2.0, 3.6], "optB88-vdW": [-0.15, 1.05, 1.4, 3.4, 4.7], "RPBE": [-0.3, 1.05, 1.3, 3.3, 4.7], "bonds_at_the_saddle": "Ti–N 2.89 Å", "log10_prefactor": 12.5}, {"step": "Ti(N(CH3)2)2* → Ti(CH3NCH2)(N(CH3)2)* + H*", "rev-vdW-DF2": [0.17, 0.48, 8.2, 8.8, 9.3], "r²SCAN+rVV10": [0.2, 0.53, 7.6, 8.3, 8.9], "optB88-vdW": [0.17, 0.55, 7.4, 8.2, 8.8], "RPBE": [0.21, 0.66, 6.2, 7.2, 7.9], "bonds_at_the_saddle": "C–H 1.77 Å", "log10_prefactor": 13.0}, {"step": "Ti(CH3NCH2)(N(CH3)2)* → Ti(N(CH3)2)* + CH3NCH2*", "rev-vdW-DF2": [0.89, 1.59, -4.1, -1.2, 0.8], "r²SCAN+rVV10": [0.96, 1.82, -6.5, -3.2, -0.9], "optB88-vdW": [0.96, 1.65, -4.8, -1.8, 0.3], "RPBE": [1.04, 1.82, -6.5, -3.2, -0.9], "bonds_at_the_saddle": "Ti–N 2.77 Å", "log10_prefactor": 12.8}, {"step": "Ti(N(CH3)2)* → Ti(CH3NCH2)* + H*", "rev-vdW-DF2": [0.27, 0.58, 7.7, 8.6, 9.2], "r²SCAN+rVV10": [0.29, 0.6, 7.5, 8.4, 9.0], "optB88-vdW": [0.28, 0.64, 7.1, 8.0, 8.7], "RPBE": [0.26, 0.63, 7.2, 8.1, 8.8], "bonds_at_the_saddle": "C–H 1.53 Å", "log10_prefactor": 13.7}, {"step": "Ti(CH3NCH2)* → Ti* + CH3NCH2*", "note": "Its lowest proposed path had no saddle. Any further barrier is the height of a pose on that path over the lowest one.", "rev-vdW-DF2": [0.35, 0.7, 5.8, 7.1, 8.1], "r²SCAN+rVV10": [0.35, 0.72, 5.6, 7.0, 8.0], "optB88-vdW": [0.38, 0.69, 5.8, 7.2, 8.2], "RPBE": [0.56, 0.78, 5.0, 6.5, 7.5], "log10_prefactor": 13.3}, {"step": "N(CH3)2* → CH3NCH2* + H*", "times": "2", "rev-vdW-DF2": [-0.03, 1.08, 1.3, 3.1, 4.3], "r²SCAN+rVV10": [-0.08, 1.05, 1.7, 3.4, 4.6], "optB88-vdW": [0.04, 1.2, 0.1, 2.1, 3.4], "RPBE": [0.3, 1.47, -2.8, -0.4, 1.4], "bonds_at_the_saddle": "C–H 1.64 Å", "log10_prefactor": 12.6}, {"step": "CH3NCH2* → CH3NCH* + H*", "times": "4", "rev-vdW-DF2": [0.11, 0.6, 8.6, 9.5, 10.1], "r²SCAN+rVV10": [0.14, 0.67, 7.8, 8.9, 9.6], "optB88-vdW": [0.14, 0.66, 8.0, 9.0, 9.7], "RPBE": [0.22, 0.7, 7.5, 8.5, 9.3], "bonds_at_the_saddle": "C–H 1.68 Å", "log10_prefactor": 14.7}, {"step": "CH3NCH* → CH3NC* + H*", "times": "4", "rev-vdW-DF2": [0.45, 0.75, 7.5, 8.7, 9.5], "r²SCAN+rVV10": [0.56, 0.85, 6.4, 7.8, 8.7], "optB88-vdW": [0.44, 0.8, 7.0, 8.3, 9.2], "RPBE": [0.41, 0.71, 7.9, 9.0, 9.8], "bonds_at_the_saddle": "C–H 1.67 Å", "log10_prefactor": 15.3}, {"step": "CH3NC* → CH2NC* + H*", "times": "4", "rev-vdW-DF2": [0.5, 0.84, 4.7, 6.0, 6.9], "r²SCAN+rVV10": [0.54, 0.87, 4.4, 5.7, 6.7], "optB88-vdW": [0.49, 0.9, 4.1, 5.5, 6.5], "RPBE": [0.56, 1.02, 2.7, 4.4, 5.5], "bonds_at_the_saddle": "C–H 1.74 Å", "log10_prefactor": 13.4}, {"step": "CH2NC* → CN* + CH2*", "times": "4", "rev-vdW-DF2": [-0.79, 0.99, 2.7, 4.4, 5.7], "r²SCAN+rVV10": [-0.95, 1.01, 2.5, 4.3, 5.5], "optB88-vdW": [-0.74, 1.0, 2.6, 4.3, 5.6], "RPBE": [-0.48, 1.2, 0.5, 2.6, 4.1], "bonds_at_the_saddle": "N–C 2.00 Å", "log10_prefactor": 13.1}, {"step": "CH2* → CH* + H*", "times": "4", "rev-vdW-DF2": [0.16, 0.8, 5.6, 7.0, 7.9], "r²SCAN+rVV10": [0.13, 0.88, 4.8, 6.2, 7.3], "optB88-vdW": [0.1, 0.83, 5.3, 6.7, 7.6], "RPBE": [0.25, 0.82, 5.4, 6.7, 7.7], "bonds_at_the_saddle": "C–H 1.66 Å", "log10_prefactor": 13.9}, {"step": "CH* → C* + H*", "times": "4", "rev-vdW-DF2": [0.74, 1.53, -1.9, 0.7, 2.6], "r²SCAN+rVV10": [0.84, 1.72, -4.0, -1.0, 1.1], "optB88-vdW": [0.7, 1.61, -2.8, 0.0, 2.0], "RPBE": [0.85, 1.56, -2.3, 0.4, 2.3], "bonds_at_the_saddle": "C–H 1.71 Å", "log10_prefactor": 14.2}, {"step": "CN* + H* → HCN*", "times": "4", "rev-vdW-DF2": [-0.13, 0.58, 7.3, 8.4, 9.2], "r²SCAN+rVV10": [-0.14, 0.62, 6.9, 8.1, 8.9], "optB88-vdW": [-0.24, 0.59, 7.3, 8.4, 9.2], "RPBE": [-0.23, 0.44, 8.8, 9.6, 10.2], "bonds_at_the_saddle": "C–H 1.54 Å", "log10_prefactor": 13.5}, {"step": "HCN* → HCN(g)", "times": "4", "rev-vdW-DF2": [2.09, 2.09, -4.6, -0.8, 1.8], "r²SCAN+rVV10": [2.2, 2.2, -5.7, -1.8, 1.0], "optB88-vdW": [2.12, 2.12, -4.9, -1.0, 1.6], "RPBE": [1.32, 1.32, 3.7, 6.0, 7.6], "log10_prefactor": 17.6}, {"step": "2 C* → C2*", "times": "2", "rev-vdW-DF2": [-0.7, 0.98, 2.5, 4.3, 5.5], "r²SCAN+rVV10": [-0.61, 1.2, 0.1, 2.3, 3.9], "optB88-vdW": [-0.44, 1.04, 1.8, 3.7, 5.0], "RPBE": [-0.84, 0.9, 3.3, 5.0, 6.1], "bonds_at_the_saddle": "C–C 2.20 Å", "log10_prefactor": 12.9}, {"step": "2 H* → H2*", "times": "10", "rev-vdW-DF2": [0.09, 0.53, 7.7, 8.7, 9.4], "r²SCAN+rVV10": [0.08, 0.51, 8.0, 8.9, 9.5], "optB88-vdW": [0.07, 0.58, 7.2, 8.2, 9.0], "RPBE": [0.02, 0.5, 8.0, 8.9, 9.6], "bonds_at_the_saddle": "H–H 1.12 Å", "log10_prefactor": 13.3}, {"step": "H2* → H2(g)", "times": "10", "rev-vdW-DF2": [0.39, 0.39, 10.4, 10.9, 11.3], "r²SCAN+rVV10": [0.43, 0.43, 9.9, 10.5, 11.0], "optB88-vdW": [0.38, 0.38, 10.4, 11.0, 11.3], "RPBE": [0.17, 0.17, 12.7, 12.8, 12.9], "log10_prefactor": 14.3}, {"step": "Ti* → Ti(s)", "reaction_energy_eV": {"rev-vdW-DF2": -0.28, "r²SCAN+rVV10": -0.21, "optB88-vdW": -0.27, "RPBE": -0.27}}, {"step": "1/2 Ti(s) + Si* → 1/2 TiSi2(s)", "times": "2", "reaction_energy_eV": {"rev-vdW-DF2": -0.21, "r²SCAN+rVV10": -0.22, "optB88-vdW": -0.13, "RPBE": -0.18}}]}, {"dose": "SiH4", "sum": "2 SiH4(g) → 4 H2(g) + 2 Si*", "steps": [{"step": "SiH4(g) → SiH4*", "times": "2", "rev-vdW-DF2": [-1.11, 0.0, 5.2, 5.1, 5.1], "r²SCAN+rVV10": [-1.18, 0.0, 5.2, 5.1, 5.1], "optB88-vdW": [-1.02, 0.0, 5.2, 5.1, 5.1], "RPBE": [-0.44, 0.0, 5.2, 5.1, 5.1]}, {"step": "SiH4* → SiH3* + H*", "times": "2", "rev-vdW-DF2": [-0.57, 0.07, 12.8, 12.9, 13.0], "r²SCAN+rVV10": [-0.65, 0.09, 12.7, 12.8, 12.9], "optB88-vdW": [-0.52, 0.09, 12.6, 12.7, 12.8], "RPBE": [-0.57, 0.06, 12.9, 13.0, 13.0], "bonds_at_the_saddle": "Si–H 2.00 Å", "log10_prefactor": 13.5}, {"step": "SiH3* → SiH2* + H*", "times": "2", "rev-vdW-DF2": [-0.07, 0.37, 9.9, 10.6, 11.0], "r²SCAN+rVV10": [-0.07, 0.4, 9.7, 10.3, 10.8], "optB88-vdW": [-0.06, 0.36, 10.0, 10.7, 11.1], "RPBE": [-0.03, 0.41, 9.5, 10.2, 10.7], "bonds_at_the_saddle": "Si–H 2.75 Å", "log10_prefactor": 13.8}, {"step": "SiH2* → SiH* + H*", "times": "2", "rev-vdW-DF2": [0.02, 0.31, 10.5, 11.0, 11.4], "r²SCAN+rVV10": [0.13, 0.35, 10.1, 10.7, 11.1], "optB88-vdW": [0.03, 0.34, 10.2, 10.7, 11.2], "RPBE": [0.09, 0.32, 10.4, 10.9, 11.3], "bonds_at_the_saddle": "Si–H 2.15 Å", "log10_prefactor": 13.7}, {"step": "SiH* → Si* + H*", "times": "2", "rev-vdW-DF2": [-0.06, 0.19, 11.5, 11.9, 12.1], "r²SCAN+rVV10": [-0.04, 0.22, 11.2, 11.6, 11.8], "optB88-vdW": [-0.04, 0.22, 11.2, 11.6, 11.8], "RPBE": [-0.04, 0.19, 11.6, 11.9, 12.1], "bonds_at_the_saddle": "Si–H 1.98 Å", "log10_prefactor": 13.5}, {"step": "2 H* → H2*", "times": "4", "values": "as above"}, {"step": "H2* → H2(g)", "times": "4", "values": "as above"}]}, {"dose": "H2", "sum": "8 H2(g) + 2 C2* → 4 CH4(g)", "steps": [{"step": "H2(g) → H2*", "times": "8", "rev-vdW-DF2": [-0.39, 0.0, 5.8, 5.7, 5.7], "r²SCAN+rVV10": [-0.43, 0.0, 5.8, 5.7, 5.7], "optB88-vdW": [-0.38, 0.0, 5.8, 5.7, 5.7], "RPBE": [-0.17, 0.0, 5.8, 5.7, 5.7]}, {"step": "H2* → 2 H*", "times": "8", "rev-vdW-DF2": [-0.09, 0.43, 8.0, 8.7, 9.1], "r²SCAN+rVV10": [-0.08, 0.42, 8.2, 8.8, 9.2], "optB88-vdW": [-0.07, 0.51, 7.2, 8.0, 8.5], "RPBE": [-0.02, 0.48, 7.6, 8.3, 8.8], "bonds_at_the_saddle": "H–H 1.12 Å", "log10_prefactor": 12.5}, {"step": "C2* + H* → CHC*", "times": "2", "rev-vdW-DF2": [-0.15, 0.78, 5.1, 6.6, 7.6], "r²SCAN+rVV10": [-0.16, 0.83, 4.6, 6.1, 7.2], "optB88-vdW": [-0.17, 0.81, 4.7, 6.2, 7.3], "RPBE": [-0.21, 0.79, 5.0, 6.5, 7.5], "bonds_at_the_saddle": "C–H 1.62 Å", "log10_prefactor": 13.4}, {"step": "CHC* + H* → CH2C*", "times": "2", "rev-vdW-DF2": [-0.49, 0.59, 6.8, 7.9, 8.7], "r²SCAN+rVV10": [-0.53, 0.59, 6.7, 7.9, 8.7], "optB88-vdW": [-0.55, 0.59, 6.8, 7.9, 8.7], "RPBE": [-0.68, 0.53, 7.4, 8.5, 9.2], "bonds_at_the_saddle": "C–H 1.72 Å", "log10_prefactor": 13.1}, {"step": "CH2C* + H* → CH2CH*", "times": "2", "rev-vdW-DF2": [-0.22, 0.53, 8.0, 8.9, 9.6], "r²SCAN+rVV10": [-0.28, 0.55, 7.8, 8.8, 9.5], "optB88-vdW": [-0.22, 0.58, 7.5, 8.5, 9.3], "RPBE": [-0.25, 0.54, 7.9, 8.9, 9.5], "bonds_at_the_saddle": "C–H 1.68 Å", "log10_prefactor": 13.6}, {"step": "CH2CH* → C2H2* + H*", "times": "2", "rev-vdW-DF2": [0.13, 0.69, 6.6, 7.7, 8.5], "r²SCAN+rVV10": [0.15, 0.69, 6.6, 7.7, 8.5], "optB88-vdW": [0.13, 0.73, 6.2, 7.3, 8.2], "RPBE": [0.15, 0.8, 5.4, 6.7, 7.6], "bonds_at_the_saddle": "C–H 1.49 Å", "log10_prefactor": 13.8}, {"step": "C2H2* → 2 CH*", "times": "2", "rev-vdW-DF2": [-0.04, 1.14, 2.0, 4.0, 5.4], "r²SCAN+rVV10": [-0.25, 1.14, 2.0, 4.0, 5.4], "optB88-vdW": [-0.15, 1.13, 2.1, 4.0, 5.4], "RPBE": [0.13, 1.25, 0.9, 3.1, 4.6], "bonds_at_the_saddle": "C–C 2.20 Å", "log10_prefactor": 14.0}, {"step": "CH* + H* → CH2*", "times": "4", "rev-vdW-DF2": [-0.16, 0.63, 6.7, 7.8, 8.7], "r²SCAN+rVV10": [-0.13, 0.75, 5.5, 6.8, 7.8], "optB88-vdW": [-0.1, 0.73, 5.7, 7.0, 8.0], "RPBE": [-0.25, 0.57, 7.4, 8.4, 9.2], "bonds_at_the_saddle": "C–H 1.66 Å", "log10_prefactor": 13.4}, {"step": "CH2* + H* → CH3*", "times": "4", "rev-vdW-DF2": [-0.02, 0.78, 4.4, 5.9, 6.9], "r²SCAN+rVV10": [-0.04, 0.8, 4.1, 5.7, 6.7], "optB88-vdW": [-0.06, 0.77, 4.5, 5.9, 7.0], "RPBE": [-0.19, 0.7, 5.2, 6.6, 7.5], "bonds_at_the_saddle": "C–H 1.67 Å", "log10_prefactor": 12.7}, {"step": "CH3* + H* → CH4*", "times": "4", "rev-vdW-DF2": [-0.33, 0.63, 7.4, 8.5, 9.3], "r²SCAN+rVV10": [-0.35, 0.66, 7.1, 8.3, 9.1], "optB88-vdW": [-0.35, 0.63, 7.4, 8.5, 9.4], "RPBE": [-0.51, 0.54, 8.4, 9.3, 10.0], "bonds_at_the_saddle": "C–H 1.75 Å", "log10_prefactor": 14.1}, {"step": "CH4* → CH4(g)", "times": "4", "rev-vdW-DF2": [0.44, 0.44, 9.9, 10.6, 11.0], "r²SCAN+rVV10": [0.51, 0.51, 9.2, 10.0, 10.5], "optB88-vdW": [0.46, 0.46, 9.8, 10.4, 10.9], "RPBE": [0.04, 0.04, 13.0, 13.1, 13.1], "log10_prefactor": 14.5}]}]}, "competing_reactions": {"fastest_steps_of_each_reactant_and_ligand": {"Ti(N(CH3)2)4*": [{"step": "Ti(N(CH3)2)4* → Ti(N(CH3)2)3* + N(CH3)2*", "values": "as above"}, {"step": "Ti(N(CH3)2)4* + H* → Ti(N(CH3)2)3* + HN(CH3)2*", "note": "Its top isn't a converged saddle, but is held where a learned potential's was.", "rev-vdW-DF2": [-1.8, 0.84, 6.1, 7.7, 8.8], "r²SCAN+rVV10": [-1.89, 0.93, 5.2, 6.9, 8.1], "optB88-vdW": [-1.79, 0.81, 6.5, 8.0, 9.0], "RPBE": [-2.37, 0.42, 10.7, 11.4, 12.0], "log10_prefactor": 15.1}, {"step": "Ti(N(CH3)2)4* → Ti(CH3NCH2)(N(CH3)2)3* + H*", "rev-vdW-DF2": [-0.34, 0.91, 5.1, 6.5, 7.5], "r²SCAN+rVV10": [-0.29, 1.0, 4.1, 5.7, 6.8], "optB88-vdW": [-0.29, 0.99, 4.2, 5.8, 6.9], "RPBE": [-0.21, 1.08, 3.4, 5.1, 6.3], "bonds_at_the_saddle": "C–H 1.65 Å", "log10_prefactor": 14.5}, {"step": "Ti(N(CH3)2)4* → Ti(N(CH3)2)4(g)", "rev-vdW-DF2": [2.84, 2.84, -4.7, 0.3, 3.8], "r²SCAN+rVV10": [3.1, 3.1, -7.5, -2.0, 1.9], "optB88-vdW": [2.9, 2.9, -5.3, -0.2, 3.4], "RPBE": [-0.13, 0.0, 13.0, 13.1, 13.1], "log10_prefactor": 25.3}], "SiH4*": [{"step": "SiH4* → SiH3* + H*", "values": "as above"}, {"step": "SiH4* → SiH4(g)", "rev-vdW-DF2": [1.11, 1.11, 4.5, 6.4, 7.8], "r²SCAN+rVV10": [1.18, 1.18, 3.7, 5.8, 7.2], "optB88-vdW": [1.02, 1.02, 5.5, 7.2, 8.5], "RPBE": [0.44, 0.44, 11.6, 12.3, 12.8], "log10_prefactor": 16.2}], "H2*": [{"step": "H2* → H2(g)", "values": "as above"}, {"step": "H2* → 2 H*", "values": "as above"}], "N(CH3)2*": [{"step": "N(CH3)2* → CH3NCH2* + H*", "values": "as above"}]}, "the_precursor_alone": {"about": "One dose and purge of the precursor on the clean face at 400 °C, in rev-vdW-DF2's simulation.", "gases_given_off_less_taken_up_per_nm2": {"H2(g)": 30, "HCN(g)": 11, "Ti(N(CH3)2)4(g)": -3.2, "HN(CH3)2(g)": 0.52, "CH3NCH2(g)": 0.22}, "left_on_each_nm2": {"C2*": 6.3, "Si*": 2.5, "N*": 0.75, "SiN(CH3)2*": 0.23}, "one_of_its_routes": "2/3 TiSi2(s) + Ti(N(CH3)2)4(g) → 1/3 Ti5Si4(s) + 4 HCN(g) + 10 H2(g) + 2 C2*", "steps": [{"step": "Ti(N(CH3)2)4(g) → Ti(N(CH3)2)4*", "values": "as above"}, {"step": "Ti(N(CH3)2)4* → Ti(N(CH3)2)3* + N(CH3)2*", "values": "as above"}, {"step": "Ti(N(CH3)2)3* → Ti(N(CH3)2)2* + N(CH3)2*", "values": "as above"}, {"step": "Ti(N(CH3)2)2* → Ti(CH3NCH2)(N(CH3)2)* + H*", "values": "as above"}, {"step": "Ti(CH3NCH2)(N(CH3)2)* → Ti(N(CH3)2)* + CH3NCH2*", "values": "as above"}, {"step": "Ti(N(CH3)2)* → Ti(CH3NCH2)* + H*", "values": "as above"}, {"step": "Ti(CH3NCH2)* → Ti* + CH3NCH2*", "values": "as above"}, {"step": "N(CH3)2* → CH3NCH2* + H*", "times": "2", "values": "as above"}, {"step": "CH3NCH2* → CH3NCH* + H*", "times": "4", "values": "as above"}, {"step": "CH3NCH* → CH3NC* + H*", "times": "4", "values": "as above"}, {"step": "CH3NC* → CH2NC* + H*", "times": "4", "values": "as above"}, {"step": "CH2NC* → CN* + CH2*", "times": "4", "values": "as above"}, {"step": "CH2* → CH* + H*", "times": "4", "values": "as above"}, {"step": "CH* → C* + H*", "times": "4", "values": "as above"}, {"step": "CN* + H* → HCN*", "times": "4", "values": "as above"}, {"step": "HCN* → HCN(g)", "times": "4", "values": "as above"}, {"step": "2 C* → C2*", "times": "2", "values": "as above"}, {"step": "2 H* → H2*", "times": "10", "values": "as above"}, {"step": "H2* → H2(g)", "times": "10", "values": "as above"}, {"step": "Ti* → Ti(s)", "values": "as above"}, {"step": "5/6 TiSi2(s) → 1/6 Ti5Si4(s) + Si*", "times": "2", "reaction_energy_eV": {"rev-vdW-DF2": -0.44, "r²SCAN+rVV10": -0.5, "optB88-vdW": -0.53, "RPBE": -0.46}}, {"step": "1/2 Ti(s) + Si* → 1/2 TiSi2(s)", "times": "2", "values": "as above"}]}, "by_thermodynamics": {"about": "Each reactant's most favourable overall reaction by itself or with the film, whatever its rate, among the calculated solids and this network's gases, by rev-vdW-DF2's free energy at 300 °C.", "Ti(N(CH3)2)4": {"reaction": "11/3 TiSi2(s) + Ti(N(CH3)2)4(g) → 22/3 SiC(s) + 2/3 TiC(s) + 4 TiN(s) + 12 H2(g)", "electronic energy, and free energy at 200, 300 and 400 °C with each gas at 1 bar, in eV": {"rev-vdW-DF2": [-8.92, -16.74, -17.83, -18.94], "r²SCAN+rVV10": [-9.59, -17.41, -18.49, -19.6], "optB88-vdW": [-10.24, -18.06, -19.14, -20.25], "RPBE": [-4.33, -12.15, -13.23, -14.34]}, "agreement": "The functionals agree on the sign at 300 °C, where they differ by up to 5.91 eV, or 34% of its mean size."}, "SiH4": {"reaction": "SiH4(g) → Si(s) + 2 H2(g)", "electronic energy, and free energy at 200, 300 and 400 °C with each gas at 1 bar, in eV": {"rev-vdW-DF2": [-0.24, -0.74, -0.84, -0.94], "r²SCAN+rVV10": [-0.18, -0.69, -0.78, -0.88], "optB88-vdW": [-0.2, -0.7, -0.8, -0.9], "RPBE": [0.0, -0.51, -0.6, -0.7]}, "agreement": "The functionals agree on the sign at 300 °C, where they differ by up to 0.24 eV, or 32% of its mean size."}, "H2": "none"}, "decomposition_in_the_gas": {"method": "Single points in Gaussian bases in our DFT code, on PBE0-D3(BJ) structures, for the single steps that a search with the learned potential OrbMol-v2 found likeliest. Saddles have transition-state theory's rates, and bonds that break without one a ceiling, from rejoining at every collision. The rates are for 10 Pa of the vapour in 100 Pa of N2, and are forward ones alone, so less is lost where the products rejoin. Surfaces, chains and routes of several steps aren't counted, and can be far faster. Against 5 measured rates of silanes' and aluminium alkyls' eliminations at high pressure, the rates were off by a mean factor of 18.1 in ωB97M-V, 19.8 in PBE0-D3(BJ) and 86.0 in r²SCAN-D4. As free-energy barriers, in ωB97M-V, 8 differences between them of over 0.2 eV (0.68 on average) were 29% off, and 100% had the right sign. So ωB97M-V missed our pass mark (tenfold, with differences under 50% off and 85% right in sign). No transition metal's rate was checked, nor the slowing at low pressure. These rates aren't in the simulation.", "Ti(N(CH3)2)4": {"fastest_at_400_°C": "Ti(N(CH3)2)4 → Ti(CH3NCH2)(N(CH3)2)2 + HN(CH3)2", "log10 of the calculated channels' forward rate per second at 200, 300 and 400 °C": {"ωB97M-V": [-4.0, -1.0, 1.2], "PBE0-D3(BJ)": [-3.4, 0.4, 2.3], "r²SCAN-D4": [-4.3, -0.2, 2.1], "ωB97M(2)": [-3.9, -0.7, 1.4], "CCSD(T)": [-4.5, -0.7, 1.4]}}, "SiH4": {"fastest_at_400_°C": "SiH4 → SiH2 + H2", "doubts": ["This molecule is one of the check's. At 837 °C and high pressure, ωB97M-V's rate for single molecules is 7.4 times too slow."], "log10 of the calculated channels' forward rate per second at 200, 300 and 400 °C": {"ωB97M-V": [-13.9, -9.4, -6.3], "PBE0-D3(BJ)": [-14.8, -10.2, -6.9], "r²SCAN-D4": [-15.2, -10.5, -7.2], "ωB97M(2)": [-14.9, -10.2, -7.0], "CCSD(T)": [-14.4, -9.8, -6.7]}}, "H2": {"fastest_at_400_°C": "H2 → 2 H", "log10 of a ceiling on the calculated channels' forward rate per second at 200, 300 and 400 °C": {"ωB97M-V": [-39.8, -31.6, -25.8], "PBE0-D3(BJ)": [-38.0, -30.1, -24.5], "r²SCAN-D4": [-39.4, -31.3, -25.6], "ωB97M(2)": [-39.8, -31.6, -25.8], "CCSD(T)": [-40.2, -31.9, -26.1]}}}}, "simulated_growth": {"about": "Simulated every 25 °C. Growth is the metal's atoms a nm² in the last cycle, and counts from 0.15. It's unlimited, as in chemical vapour deposition, if it's over 30 or if a dose of the precursor by itself still deposits over a quarter as much after 200 to 1,900 s of it, on the shared steps, which lack any traps or routes that this cycle's add. That deposit may then still be changing, by tenfold or more. What one reactant deposits otherwise is named at about that share, and etching is a net loss of the metal. Such rates assume an endless supply of gas. Self-limited growth needn't be saturated, since the cycle may clear the residues that stop a reactant by itself. A window is where growth is self-limited, the metal's share of the deposit is within 9 at.% of the film's, the precursor doesn't go on depositing with its residues, and no foreign solid is named. One is named only if it's favoured at the end of every dose (in unlimited growth, of the precursor's), among the elements and the incomplete set of compounds, nearly all binary, that were calculated. The face also has to hold over one atom a nm² of each of its foreign elements, even if only in whole ligands, so a solid may be favoured within a window too. Of several, the one that gains most for each of its atoms is named, though another may be more stable. All four functionals put every checked deposition from a halide, a carbonyl or RuO4 too far uphill, by about half of its enthalpy's mean size, so a lack of growth, or etching, may be false even where they agree.", "doubt": "The precursor's carbon has no sink in the model's main runs, so any that stays shuts the face, and limits the growth by assumption. A lack of deposition by the precursor alone, or a window's upper end, is therefore no sign that it's stable. In the other limit, if its carbon can also become graphite with no barrier, which may be too easy, the precursor alone first goes on depositing at 375 °C in rev-vdW-DF2. Only bare C atoms and chains become graphite, so any other fragments can jam the face, and delay that by over 100 K. Near or below the simulated amounts of N* and Si*, DFT's layers rebuild the face or react, so their saturation is unsure, and a real face may go on reacting.", "rev-vdW-DF2": {"outcomes": {"50 to 75 °C": "no growth of TiSi2, with solid SiC favoured", "100 to 325 °C": "no growth of TiSi2, with solid Si3N4 favoured", "350 to 475 °C": "self-limited growth, with solid Si3N4 favoured", "500 to 650 °C": "self-limited growth, with solid SiC favoured"}, "°C": [100, 150, 200, 250, 300, 350, 400], "Ti in a cycle": [0, 0, 0.0059, 0.042, 0.01, 0.16, 1.1], "Si in a cycle": [0, 0, 0.012, 0.084, 0.021, 0.32, 2.3], "Ti from the precursor alone, with no sink for its carbon": [0, 0, 0, 0.025, 0, 0, 0], "Ti from the precursor alone, if its residues can form solids, and its carbon graphite, with no barrier": [0, 0, 0, 0.028, 0.0065, 0.0081, 30], "still_changing_in_the_last_cycle": "250 to 375 °C", "earlier_cycles_that_did_grow_where_the_last_doesn't,_if_ten_or_more": {"250 °C": 17, "275 °C": 24, "300 °C": 20, "325 °C": 25}, "C left in broken ligands by its first dose": [3.7, 11, 11, 11, 11, 13, 13], "at_325_°C_where_the_cycles_give_no_growth": {"left_on_each_nm2": {"N*": 16, "Si*": 16}, "most_limiting_step": "Ti(CH3NCH2)(N(CH3)2)* → Ti(N(CH3)2)* + CH3NCH2*, in the dose and purge of Ti(N(CH3)2)4. Its barrier on the bare face is 1.59 eV. Made ten times faster both ways, it raises the growth a few cycles later from 0.015 to 0.029, the most of 41 tried that pile up no residue. Over the last 20 of 200 more cycles the mean growth is 0.17 with that haste, and 0.015 without."}}, "r²SCAN+rVV10": {"outcomes": {"50 to 100 °C": "no growth of TiSi2, with solid SiC favoured", "125 to 475 °C": "no growth of TiSi2, with solid Si3N4 favoured", "500 to 650 °C": "self-limited growth, with solid Si3N4 favoured"}, "°C": [100, 150, 200, 250, 300, 350, 400], "Ti in a cycle": [0, 0, 0, 0, 0.033, 0.0076, 0], "Si in a cycle": [0, 0, 0, 0, 0.065, 0.015, 0.0076], "Ti from the precursor alone, with no sink for its carbon": [0, 0, 0, 0, 0.0078, 0.0085, 0], "Ti from the precursor alone, if its residues can form solids, and its carbon graphite, with no barrier": [0, 0, 0, 0, 0.0089, 0.013, 0], "still_changing_in_the_last_cycle": "325 to 350 and 450 °C", "earlier_cycles_that_did_grow_where_the_last_doesn't,_if_ten_or_more": {"325 °C": 14, "350 °C": 23, "375 °C": 16, "400 °C": 14}, "C left in broken ligands by its first dose": [3.4, 4.2, 11, 11, 11, 11, 11], "at_400_°C_where_the_cycles_give_no_growth": {"left_on_each_nm2": {"N*": 16, "Si*": 16}, "most_limiting_step": "NH2* + H* → NH3*, in the dose and purge of H2. Its barrier on the bare face is 0.98 eV. Made ten times faster both ways, it raises the growth a few cycles later from 0.0038 to 0.0095, the most of 42 tried that pile up no residue. Over the last 20 of 200 more cycles the mean growth is 0.034 with that haste, and 0.0038 without."}}, "optB88-vdW": {"outcomes": {"50 to 100 °C": "no growth of TiSi2, with solid SiC favoured", "125 to 375 °C": "no growth of TiSi2, with solid Si3N4 favoured", "400 to 475 °C": "self-limited growth, with solid Si3N4 favoured", "500 to 650 °C": "self-limited growth, with solid SiC favoured"}, "°C": [100, 150, 200, 250, 300, 350, 400], "Ti in a cycle": [0, 0, 0, 0.034, 0.01, 0, 0.18], "Si in a cycle": [0, 0, 0, 0.068, 0.021, 0, 0.37], "Ti from the precursor alone, with no sink for its carbon": [0, 0, 0, 0, 0.027, 0, 0], "Ti from the precursor alone, if its residues can form solids, and its carbon graphite, with no barrier": [0, 0, 0, 0.007, 0.02, 0.0053, 11], "still_changing_in_the_last_cycle": "250 to 425 °C", "earlier_cycles_that_did_grow_where_the_last_doesn't,_if_ten_or_more": {"275 °C": 24, "300 °C": 21, "325 °C": 15, "350 °C": 19, "375 °C": 42}, "C left in broken ligands by its first dose": [4.3, 11, 11, 11, 11, 11, 14], "at_375_°C_where_the_cycles_give_no_growth": {"left_on_each_nm2": {"N*": 16, "Si*": 15}, "most_limiting_step": "CN* + H* → HCN*, in the dose and purge of Ti(N(CH3)2)4. Its barrier on the bare face is 0.59 eV. Made ten times faster both ways, it raises the growth a few cycles later from 0.0037 to 0.0068, the most of 33 tried that pile up no residue. Over the last 20 of 200 more cycles the mean growth is 0.018 with that haste, and 0.0011 without."}}, "RPBE": {"outcomes": {"50 to 650 °C": "no growth of TiSi2"}, "°C": [100, 150, 200, 250, 300, 350, 400], "Ti in a cycle": [0, 0, 0, 0, 0, 0, 0], "Si in a cycle": [0, 0, 0, 0, 0, 0, 0], "Ti from the precursor alone, with no sink for its carbon": [0, 0, 0, 0, 0, 0, 0], "Ti from the precursor alone, if its residues can form solids, and its carbon graphite, with no barrier": [0, 0, 0, 0, 0, 0, 0], "C left in broken ligands by its first dose": [0, 0, 0, 0, 0, 0, 0], "at_400_°C_where_the_cycles_give_no_growth": {"left_on_each_nm2": {"Si*": 14}}}, "rev-vdW-DF2, if every adsorbate crowds every other": {"50 to 125 °C": "no growth of TiSi2", "150 °C": "no growth of TiSi2, with solid Si3N4 favoured", "175 °C": "no growth of TiSi2, with solid SiC favoured", "200 °C": "no growth of TiSi2, with solid Si3N4 favoured", "225 to 250 °C": "no growth of TiSi2, with solid SiC favoured", "275 to 300 °C": "no growth of TiSi2", "325 to 350 °C": "no growth of TiSi2, with solid Si3N4 favoured", "375 to 650 °C": "no growth of TiSi2"}}, "one_simulated_cycle": {"about": "Cycle 100 of rev-vdW-DF2's simulation at 375 °C, on each nm². Only the largest amounts are given.", "doses": [{"dose": "Ti(N(CH3)2)4", "gases_given_off_less_taken_up": {"H2(g)": 6.4, "HCN(g)": 2.5, "Ti(N(CH3)2)4(g)": -0.74, "HN(CH3)2(g)": 0.3, "CH3NCH2(g)": 0.06}, "left_after_its_purge": {"Si*": 14, "N*": 13, "C2*": 1.4}, "change_in_solids": {"TiSi2(s)": 0.74}}, {"dose": "SiH4", "gases_given_off_less_taken_up": {"H2(g)": 2.9, "SiH4(g)": -1.5}, "left_after_its_purge": {"Si*": 15, "N*": 13, "C2*": 1.4}, "change_in_solids": {}}, {"dose": "H2", "gases_given_off_less_taken_up": {"H2(g)": -5.2, "CH4(g)": 2.3, "C2H4(g)": 0.16, "NH3(g)": 0.083, "HCN(g)": 0.048, "C2H2(g)": 0.0058}, "left_after_its_purge": {"Si*": 15, "N*": 12}, "change_in_solids": {}}], "atoms_still_piling_up_in_each_cycle": {"N": 0.0067}}, "simulated_window_up_to_400_°C": {"rev-vdW-DF2": "none", "r²SCAN+rVV10": "none", "optB88-vdW": "none", "RPBE": "none", "agreement": "No functional has one.", "rev-vdW-DF2, if every adsorbate crowds every other": "none", "self-limited growth, without the window's other conditions": {"rev-vdW-DF2": "350 to 400 °C", "r²SCAN+rVV10": "none", "optB88-vdW": "400 °C", "RPBE": "none"}}}